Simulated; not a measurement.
{"formula": "SrY4Ag5", "space_group": "P4/mmm", "property": "electric field gradients and quadrupole couplings", "method": {"name": "r²SCAN", "program": "dft", "known_error": "In our tests on 74 crystals, 83 quadrupole couplings of various elements lay typically 10% from the measured ones, and within 25% four times in five, though small ones can be far off."}, "notes": ["The gradients are for atoms at rest. Vzz is the tensor's principal value of largest size. A coupling is the size of eQVzz/h, for the isotope's tabulated quadrupole moment Q (Stone, IAEA, INDC(NDS)-0833, 2021). A site's number counts its element's sites in the structure's order."], "caution": "Some of these results are doubtful; see the notes after them.", "values": {"sites": {"Sr": {"Vzz_1e21_V_per_m2": -4.68, "asymmetry": 0.0, "Vzz_axis": "along c", "isotope": "87Sr", "quadrupole_coupling_size_MHz": 34.6, "highest_NQR_line_MHz": 5.76}, "Y1": {"Vzz_1e21_V_per_m2": 1.14, "asymmetry": 0.0}, "Y2": {"Vzz_1e21_V_per_m2": 0.43, "asymmetry": 0.0}, "Ag1": {"Vzz_1e21_V_per_m2": null}, "Ag2": {"Vzz_1e21_V_per_m2": -0.28, "asymmetry": 0.0}, "Ag3": {"Vzz_1e21_V_per_m2": -1.29, "asymmetry": 0.0}}}, "structure": {"cell": {"a": 3.666, "c": 18.471}, "sites": [["Sr", "1a", 0, 0, 0], ["Y", "2g", 0, 0, 0.2078], ["Y", "2g", 0, 0, 0.4029], ["Ag", "1d", 0.5, 0.5, 0.5], ["Ag", "2h", 0.5, 0.5, 0.1194], ["Ag", "2h", 0.5, 0.5, 0.305]], "relaxed_in": "r²SCAN", "starting_structure": "a calculated one from the Alexandria database"}, "ground_state": {"method": "r²SCAN", "program": "dft", "energy_above_hull_meV_per_atom": 18, "magnetic_order": "none"}, "notes_on_the_results": {"notes": ["In 10²¹ V/m², Vzz comes out as +0.2 (asymmetry 0.00) at Ag1. That isn't given as a value, since it changes much with the k-points.", "At Y1, Y2, Ag2 and Ag3, a coarser mesh of k-points may change the gradient by up to a quarter, or by 0.04 × 10²¹ V/m² where it is small."]}, "run_times": {"this_property": ["r²SCAN single point with electric field gradients, 2 runs (10 atoms): 11 s (864 k-points) and 18 s (1,536 k-points) on 16 vCPUs (AMD EPYC)."]}}